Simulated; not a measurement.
{"material": "SrSnO₃/KTaO₃ on SrSnO₃(001)", "family": "junctions of perovskite oxides", "design": {"substrate": "SrSnO3", "face": "001", "first": "SrSnO3", "second": "KTaO3"}, "junction": "SrSnO₃/KTaO₃ on SrSnO₃(001)", "structure": "perovskite", "substrate": "SrSnO₃", "face": "(001)", "method": {"program": "dft", "version": "0.2.0 for most permittivities and relaxations of superlattices", "settings": "PAW at 520 eV. Each layer is relaxed in r²SCAN as a strained bulk crystal. Its band edges are those of a dielectric-dependent hybrid, which is PBE0 with its share of exact exchange set once to the inverse of the layer's electronic permittivity in r²SCAN. r²SCAN adds the shifts from a finer k-mesh and from spin–orbit coupling. The potentials at the atoms of an r²SCAN superlattice line up the two layers, whose middles are held while the interfaces relax, and the barriers are the mean of its two interfaces'."}, "check_against_measurements": {"summary": "The barrier for holes was compared with five measured junctions (Schafranek et al., 2011; Treske et al., 2015; Baniecki et al., 2017; Kim et al., 2019; Hoffmann et al., 2026), which are too few for a verdict. Two of the five are photoemission values that their authors think 0.3 and 0.4 eV too small, and two more junctions were left out since laboratories disagree. Its mean error was 0.58 eV in a value, more than the measured values' mean size of 0.34 eV, and 0.43 eV in a change between two junctions, which beats predicting no change (0.73 eV) only through one of the five. Two barriers calculated as 1.1 eV were measured as 0.16 and 0.30 eV, and one calculated as −0.54 eV as 0.15 eV. HSE06, which hadn't been chosen beforehand, did better on the same five, with 0.37 eV in a value and 0.16 eV in a change. The barrier for electrons did worse than predicting no change, with a mean error of 1.2 eV on six junctions, whose values were derived from valence offsets and gaps, or from tunnelling fits that their authors call underestimates (Kim et al., 2017 and 2019; Cho et al., 2021). Alloys and the gaps are unchecked.", "properties": {"barrier for holes": {"bar": "missed, with too few cases, an error in a change of 0.43 eV, against a bar of 0.35 and 0.73 for predicting no change, and an error in a value of 0.58 eV, against a bar of 0.17", "least_change_taken_as_resolved": "0.75 eV"}}, "failed": {"barrier for electrons": "an error in a change of 0.83 eV, against a bar of 0.13 and 0.27 for predicting no change"}}, "warnings": "An alloy is one small ordered cell, the interfaces are undoped, and the atoms don't vibrate. Whether a layer could be grown, or would relax its strain, separate or take another structure, is untested. Each bulk layer keeps a centre of inversion, so a ferroelectric is calculated unpolarised. The superlattice's free planes can polarise. In five junctions with a titanate, barring their moves in the plane changed the r²SCAN line-up by up to 0.05 eV. Relaxed in the DFT code's r²SCAN, eleven alloys' lattice constants lay from 0.1% below to 0.8% above the interpolated ones, so an alloy's strains can be out by that much. Two B cations in equal amounts are in rock-salt order, whose gap may be far from a random alloy's. The layers share an AO plane at one interface and a BO₂ plane at the other, and the barriers are the mean of the two. Those planes leave no charge even where the cations' valences differ, so any electron gas is left out.", "definitions": "The barrier for electrons is the second layer's conduction edge less the first's, and that for holes is the first's valence edge less the second's. Of the four methods, the last is the result, and the only one that the check against measurements speaks of. The substrate only sets the lattice in the plane. Strain is positive under tension, against a lattice that in an alloy is interpolated linearly between calculated ones.", "barriers_from_the_first_layer_into_the_second_eV": {"r²SCAN": {"electrons": -0.028, "holes": -0.079}, "HSE06": {"electrons": 0.13, "holes": -0.203}, "dielectric-dependent hybrid": {"electrons": 0.021, "holes": -0.502}, "that hybrid with spin–orbit coupling": {"electrons": -0.124, "holes": -0.499}}, "calculated_alignment": "straddling (type I)", "layers": [{"material": "SrSnO₃", "is_an_ordered_model_of_an_alloy": false, "strains_along_the_cell_vectors_in_the_plane_percent": [0.0, 0.0], "principal_strains_in_the_plane_percent": [0.0, 0.0], "strain_along_the_growth_percent": -0.06, "mean_bonds_A": {"Sn–O": 2.06}, "mean_B_O_B_angles_degrees": {"in the plane": 158.3, "across the plane": 158.1}, "electronic_permittivity_r2scan": 3.98, "share_of_exact_exchange": 0.251, "orbitals_of_the_edges_r2scan": {"valence": {"O 2p": 0.992, "Sr 4p": 0.006}, "conduction": {"O 2s": 0.236, "O 2p": 0.208, "Sn 5s": 0.456, "Sr 4s": 0.007, "Sr 5s": 0.092}}, "gap_eV": {"r²SCAN": 2.631, "HSE06": 3.542, "dielectric-dependent hybrid": 4.276, "that hybrid with spin–orbit coupling": 4.281}, "structure_before_relaxing_A": {"symbols": ["O", "O", "O", "O", "O", "O", "O", "O", "O", "O", "O", "O", "Sn", "Sn", "Sn", "Sn", "Sr", "Sr", "Sr", "Sr"], "cell": [[5.723, 0.0, 0.0], [0.0, 5.723, 0.0], [0.0, 0.0, 8.094]], "positions": [[1.287675, 1.573825, -0.202339], [4.149175, 1.287675, 0.202339], [1.573825, 4.435325, -0.202339], [4.435325, 4.149175, 0.202339], [0.286166, 0.0, 2.0235], [2.575334, 2.8615, 2.0235], [1.287675, 1.573825, 4.249339], [4.149175, 1.287675, 3.844661], [1.573825, 4.435325, 4.249339], [4.435325, 4.149175, 3.844661], [-0.286166, 0.0, 6.0705], [3.147666, 2.8615, 6.0705], [0.0, 0.0, 0.0], [2.8615, 2.8615, 0.0], [0.0, 0.0, 4.047], [2.8615, 2.8615, 4.047], [2.8615, 0.0, 2.0235], [0.0, 2.8615, 2.0235], [2.8615, 0.0, 6.0705], [0.0, 2.8615, 6.0705]]}, "structure_after_relaxing_A": {"symbols": ["O", "O", "O", "O", "O", "O", "O", "O", "O", "O", "O", "O", "Sn", "Sn", "Sn", "Sn", "Sr", "Sr", "Sr", "Sr"], "cell": [[5.723, 0.0, 0.0], [0.0, 5.723, 0.0], [0.0, 0.0, 8.089537]], "positions": [[1.243903, 1.615774, 7.803698], [4.105403, 1.245726, 0.285839], [1.617597, 4.477274, 7.803698], [4.479097, 4.107226, 0.285839], [0.38416, 0.076092, 2.022384], [2.47734, 2.937592, 2.022384], [1.243903, 1.615774, 4.330608], [4.105403, 1.245726, 3.758929], [1.617597, 4.477274, 4.330608], [4.479097, 4.107226, 3.758929], [5.33884, -0.076092, 6.067153], [3.24566, 2.785408, 6.067153], [0.0, 0.0, -0.0], [2.8615, 2.8615, -0.0], [-0.0, 0.0, 4.044769], [2.8615, 2.8615, 4.044769], [2.892675, -0.151391, 2.022384], [-0.031175, 2.710109, 2.022384], [2.830325, 0.151391, 6.067153], [0.031175, 3.012891, 6.067153]]}}, {"material": "KTaO₃", "is_an_ordered_model_of_an_alloy": false, "strains_along_the_cell_vectors_in_the_plane_percent": [1.42, 1.42], "principal_strains_in_the_plane_percent": [1.42, 1.42], "strain_along_the_growth_percent": -0.49, "mean_bonds_A": {"Ta–O": 2.011}, "mean_B_O_B_angles_degrees": {"in the plane": 180.0, "across the plane": 180.0}, "electronic_permittivity_r2scan": 4.95, "share_of_exact_exchange": 0.202, "orbitals_of_the_edges_r2scan": {"valence": {"O 2p": 1.0}, "conduction": {"Ta 5d": 1.0}}, "gap_eV": {"r²SCAN": 2.524, "HSE06": 3.469, "dielectric-dependent hybrid": 3.796, "that hybrid with spin–orbit coupling": 3.658}, "structure_before_relaxing_A": {"symbols": ["O", "O", "O", "O", "O", "O", "O", "O", "O", "O", "O", "O", "Ta", "Ta", "Ta", "Ta", "K", "K", "K", "K"], "cell": [[5.723, 0.0, 0.0], [0.0, 5.723, 0.0], [0.0, 0.0, 7.912882]], "positions": [[1.287675, 1.573825, -0.197832], [4.149175, 1.287675, 0.197832], [1.573825, 4.435325, -0.197832], [4.435325, 4.149175, 0.197832], [0.286135, 0.0, 1.97822], [2.575365, 2.8615, 1.97822], [1.287675, 1.573825, 4.154273], [4.149175, 1.287675, 3.758609], [1.573825, 4.435325, 4.154273], [4.435325, 4.149175, 3.758609], [-0.286135, 0.0, 5.934661], [3.147635, 2.8615, 5.934661], [0.0, 0.0, 0.0], [2.8615, 2.8615, 0.0], [0.0, 0.0, 3.956441], [2.8615, 2.8615, 3.956441], [2.8615, 0.0, 1.97822], [0.0, 2.8615, 1.97822], [2.8615, 0.0, 5.934661], [0.0, 2.8615, 5.934661]]}, "structure_after_relaxing_A": {"symbols": ["O", "O", "O", "O", "O", "O", "O", "O", "O", "O", "O", "O", "Ta", "Ta", "Ta", "Ta", "K", "K", "K", "K"], "cell": [[5.723, 0.0, 0.0], [0.0, 5.723, 0.0], [0.0, 0.0, 7.941116]], "positions": [[1.430734, 1.430752, 7.94092], [4.292234, 1.430748, 0.000196], [1.430766, 4.292252, 7.94092], [4.292266, 4.292248, 0.000196], [0.000308, 1.4e-05, 1.985279], [2.861192, 2.861514, 1.985279], [1.430734, 1.430752, 3.970755], [4.292234, 1.430748, 3.970362], [1.430766, 4.292252, 3.970755], [4.292266, 4.292248, 3.970362], [5.722692, -1.4e-05, 5.955837], [2.861808, 2.861486, 5.955837], [0.0, -0.0, 0.0], [2.8615, 2.8615, 0.0], [0.0, -0.0, 3.970558], [2.8615, 2.8615, 3.970558], [2.861526, -7.7e-05, 1.985279], [-2.6e-05, 2.861423, 1.985279], [2.861474, 7.7e-05, 5.955837], [2.6e-05, 2.861577, 5.955837]]}}], "superlattice": {"thicknesses_A": {"KTaO₃": 21.8, "SrSnO₃": 26.3}, "atoms_held": [1, 3, 6, 8, 11, 14, 17, 20, 23, 26, 29, 31, 34, 36, 39, 42, 45, 48, 51, 53, 56, 59, 63, 66, 70, 73, 76, 79, 82, 85, 89, 92, 95, 98, 102, 105, 108, 111, 115, 118], "structure_before_relaxing_A": {"symbols": ["O", "O", "O", "O", "O", "O", "O", "O", "O", "O", "O", "O", "O", "O", "O", "O", "O", "O", "O", "O", "O", "O", "O", "O", "O", "O", "O", "O", "O", "O", "O", "O", "O", "Ta", "Ta", "Ta", "Ta", "Ta", "Ta", "Ta", "Ta", "Ta", "Ta", "Ta", "K", "K", "K", "K", "K", "K", "K", "K", "K", "K", "K", "O", "O", "O", "O", "O", "O", "O", "O", "O", "O", "O", "O", "O", "O", "O", "O", "O", "O", "O", "O", "O", "O", "O", "O", "O", "O", "O", "O", "O", "O", "O", "O", "O", "O", "O", "O", "O", "O", "O", "Sn", "Sn", "Sn", "Sn", "Sn", "Sn", "Sn", "Sn", "Sn", "Sn", "Sn", "Sn", "Sn", "Sr", "Sr", "Sr", "Sr", "Sr", "Sr", "Sr", "Sr", "Sr", "Sr", "Sr", "Sr", "Sr"], "cell": [[5.723, 0.0, 0.0], [0.0, 5.723, 0.0], [0.0, 0.0, 48.129064]], "positions": [[1.430734, 1.430752, 48.128868], [1.430734, 1.430752, 7.94092], [1.430734, 1.430752, 15.882036], [4.292234, 1.430748, 7.941312], [4.292234, 1.430748, 15.882428], [1.430766, 4.292252, 48.128868], [1.430766, 4.292252, 7.94092], [1.430766, 4.292252, 15.882036], [4.292266, 4.292248, 7.941312], [4.292266, 4.292248, 15.882428], [0.000308, 1.4e-05, 1.985279], [0.000308, 1.4e-05, 9.926395], [0.000308, 1.4e-05, 17.867511], [2.861192, 2.861514, 1.985279], [2.861192, 2.861514, 9.926395], [2.861192, 2.861514, 17.867511], [1.430734, 1.430752, 3.970755], [1.430734, 1.430752, 11.911871], [1.430734, 1.430752, 19.852987], [4.292234, 1.430748, 3.970362], [4.292234, 1.430748, 11.911478], [4.292234, 1.430748, 19.852594], [1.430766, 4.292252, 3.970755], [1.430766, 4.292252, 11.911871], [1.430766, 4.292252, 19.852987], [4.292266, 4.292248, 3.970362], [4.292266, 4.292248, 11.911478], [4.292266, 4.292248, 19.852594], [5.722692, 5.722986, 5.955837], [5.722692, 5.722986, 13.896953], [2.861808, 2.861486, 5.955837], [2.861808, 2.861486, 13.896953], [2.861808, 2.861486, 21.838069], [0.0, 0.0, -0.0], [0.0, 0.0, 7.941116], [0.0, 0.0, 15.882232], [2.8615, 2.8615, 7.941116], [2.8615, 2.8615, 15.882232], [0.0, 0.0, 3.970558], [0.0, 0.0, 11.911674], [0.0, 0.0, 19.85279], [2.8615, 2.8615, 3.970558], [2.8615, 2.8615, 11.911674], [2.8615, 2.8615, 19.85279], [2.861526, 5.722923, 1.985279], [2.861526, 5.722923, 9.926395], [2.861526, 5.722923, 17.867511], [5.722974, 2.861423, 1.985279], [5.722974, 2.861423, 9.926395], [5.722974, 2.861423, 17.867511], [2.861474, 7.7e-05, 5.955837], [2.861474, 7.7e-05, 13.896953], [2.6e-05, 2.861577, 5.955837], [2.6e-05, 2.861577, 13.896953], [2.6e-05, 2.861577, 21.838069], [1.243903, 1.615774, 23.574614], [1.243903, 1.615774, 31.664151], [1.243903, 1.615774, 39.753688], [4.105403, 1.245726, 24.146292], [4.105403, 1.245726, 32.235829], [4.105403, 1.245726, 40.325366], [4.105403, 1.245726, 0.285839], [1.617597, 4.477274, 23.574614], [1.617597, 4.477274, 31.664151], [1.617597, 4.477274, 39.753688], [4.479097, 4.107226, 24.146292], [4.479097, 4.107226, 32.235829], [4.479097, 4.107226, 40.325366], [4.479097, 4.107226, 0.285839], [0.38416, 0.076092, 25.882837], [0.38416, 0.076092, 33.972374], [0.38416, 0.076092, 42.061911], [2.47734, 2.937592, 25.882837], [2.47734, 2.937592, 33.972374], [2.47734, 2.937592, 42.061911], [1.243903, 1.615774, 28.191061], [1.243903, 1.615774, 36.280598], [1.243903, 1.615774, 44.370135], [4.105403, 1.245726, 27.619382], [4.105403, 1.245726, 35.708919], [4.105403, 1.245726, 43.798456], [1.617597, 4.477274, 28.191061], [1.617597, 4.477274, 36.280598], [1.617597, 4.477274, 44.370135], [4.479097, 4.107226, 27.619382], [4.479097, 4.107226, 35.708919], [4.479097, 4.107226, 43.798456], [5.33884, 5.646908, 21.838069], [5.33884, 5.646908, 29.927606], [5.33884, 5.646908, 38.017143], [5.33884, 5.646908, 46.10668], [3.24566, 2.785408, 29.927606], [3.24566, 2.785408, 38.017143], [3.24566, 2.785408, 46.10668], [0.0, -0.0, 23.860453], [0.0, -0.0, 31.94999], [0.0, -0.0, 40.039527], [2.8615, 2.8615, 23.860453], [2.8615, 2.8615, 31.94999], [2.8615, 2.8615, 40.039527], [2.8615, 2.8615, -0.0], [0.0, -0.0, 27.905222], [0.0, -0.0, 35.994759], [0.0, -0.0, 44.084296], [2.8615, 2.8615, 27.905222], [2.8615, 2.8615, 35.994759], [2.8615, 2.8615, 44.084296], [2.892675, 5.571609, 25.882837], [2.892675, 5.571609, 33.972374], [2.892675, 5.571609, 42.061911], [5.691825, 2.710109, 25.882837], [5.691825, 2.710109, 33.972374], [5.691825, 2.710109, 42.061911], [2.830325, 0.151391, 21.838069], [2.830325, 0.151391, 29.927606], [2.830325, 0.151391, 38.017143], [2.830325, 0.151391, 46.10668], [0.031175, 3.012891, 29.927606], [0.031175, 3.012891, 38.017143], [0.031175, 3.012891, 46.10668]]}, "structure_after_relaxing_A": {"symbols": ["O", "O", "O", "O", "O", "O", "O", "O", "O", "O", "O", "O", "O", "O", "O", "O", "O", "O", "O", "O", "O", "O", "O", "O", "O", "O", "O", "O", "O", "O", "O", "O", "O", "Ta", "Ta", "Ta", "Ta", "Ta", "Ta", "Ta", "Ta", "Ta", "Ta", "Ta", "K", "K", "K", "K", "K", "K", "K", "K", "K", "K", "K", "O", "O", "O", "O", "O", "O", "O", "O", "O", "O", "O", "O", "O", "O", "O", "O", "O", "O", "O", "O", "O", "O", "O", "O", "O", "O", "O", "O", "O", "O", "O", "O", "O", "O", "O", "O", "O", "O", "O", "Sn", "Sn", "Sn", "Sn", "Sn", "Sn", "Sn", "Sn", "Sn", "Sn", "Sn", "Sn", "Sn", "Sr", "Sr", "Sr", "Sr", "Sr", "Sr", "Sr", "Sr", "Sr", "Sr", "Sr", "Sr", "Sr"], "cell": [[5.723, 0.0, 0.0], [0.0, 5.723, 0.0], [0.0, 0.0, 48.129064]], "positions": [[1.40457, 1.406753, 47.914944], [1.430734, 1.430752, 7.94092], [1.406792, 1.422414, 15.871698], [4.292234, 1.430748, 7.941312], [4.271055, 1.443412, 15.890478], [1.4031, 4.336019, 47.90928], [1.430766, 4.292252, 7.94092], [1.408436, 4.303817, 15.872229], [4.292266, 4.292248, 7.941312], [4.269014, 4.283157, 15.891453], [0.062618, 0.004204, 1.971994], [0.000308, 1.4e-05, 9.926395], [0.010561, -0.00147, 17.86596], [2.7779, 2.868353, 2.028569], [2.861192, 2.861514, 9.926395], [2.803283, 2.857709, 17.85999], [1.40749, 1.421844, 4.000441], [1.430734, 1.430752, 11.911871], [1.438564, 1.395039, 19.927575], [4.276788, 1.441251, 3.956818], [4.292234, 1.430748, 11.911478], [4.269914, 1.422435, 19.799404], [1.407878, 4.310976, 4.001929], [1.430766, 4.292252, 11.911871], [1.443668, 4.32014, 19.919071], [4.277589, 4.291031, 3.957974], [4.292266, 4.292248, 11.911478], [4.260328, 4.303765, 19.800167], [5.701531, 5.726691, 5.961485], [5.722692, 5.722986, 13.896953], [2.859201, 2.864068, 5.960742], [2.861808, 2.861486, 13.896953], [2.990947, 2.832459, 21.781645], [-0.025996, 0.01843, 0.005866], [0.0, 0.0, 7.941116], [0.106356, 0.00406, 15.877686], [2.8615, 2.8615, 7.941116], [2.963386, 2.865474, 15.879134], [0.10387, 0.003561, 3.985114], [0.0, 0.0, 11.911674], [0.056359, 0.03669, 19.855717], [2.959644, 2.865321, 3.961867], [2.8615, 2.8615, 11.911674], [2.942287, 2.904289, 19.849733], [2.886904, 5.73261, 1.993865], [2.861526, 5.722923, 9.926395], [2.900854, 5.736237, 17.842987], [5.748595, 2.873947, 1.992867], [5.722974, 2.861423, 9.926395], [5.771125, 2.872757, 17.860665], [2.890117, 0.000497, 5.963909], [2.861474, 7.7e-05, 13.896953], [0.023905, 2.861552, 5.964759], [2.6e-05, 2.861577, 13.896953], [0.027622, 2.897429, 21.87835], [1.34362, 1.519956, 23.687029], [1.243903, 1.615774, 31.664151], [1.240013, 1.618169, 39.763454], [4.145417, 1.252387, 24.02943], [4.105403, 1.245726, 32.235829], [4.101271, 1.240317, 40.326596], [4.338238, 1.422763, 0.011662], [1.65738, 4.485161, 23.658214], [1.617597, 4.477274, 31.664151], [1.620963, 4.479271, 39.761834], [4.440753, 4.147102, 24.098604], [4.479097, 4.107226, 32.235829], [4.482409, 4.101709, 40.325857], [4.319122, 4.339277, 0.00434], [0.34144, 0.0545, 25.892671], [0.38416, 0.076092, 33.972374], [0.362256, 0.066278, 42.058126], [2.520519, 2.92132, 25.890984], [2.47734, 2.937592, 33.972374], [2.499791, 2.932359, 42.061264], [1.239209, 1.622422, 28.177037], [1.243903, 1.615774, 36.280598], [1.200945, 1.646415, 44.323674], [4.097934, 1.233778, 27.628682], [4.105403, 1.245726, 35.708919], [4.07593, 1.20465, 43.863254], [1.629462, 4.484615, 28.182496], [1.617597, 4.477274, 36.280598], [1.653594, 4.50843, 44.331527], [4.500425, 4.086731, 27.636316], [4.479097, 4.107226, 35.708919], [4.507373, 4.07006, 43.870307], [5.530992, 5.704421, 21.781295], [5.342233, 5.647585, 29.931506], [5.33884, 5.646908, 38.017143], [5.485251, 5.702419, 46.12116], [3.24412, 2.782673, 29.932164], [3.24566, 2.785408, 38.017143], [3.137593, 2.814793, 46.103377], [0.034325, -0.024751, 23.865517], [0.0, 0.0, 31.94999], [-0.003446, -0.001812, 40.035368], [2.858733, 2.852269, 23.869037], [2.8615, 2.8615, 31.94999], [2.864227, 2.859921, 40.036256], [2.861634, 2.879455, 0.00408], [-0.002899, -0.002032, 27.90985], [0.0, 0.0, 35.994759], [0.012678, -0.01268, 44.078538], [2.870164, 2.863413, 27.909775], [2.8615, 2.8615, 35.994759], [2.845763, 2.848357, 44.083464], [2.882414, 5.600594, 25.853215], [2.892675, 5.571609, 33.972374], [2.886892, 5.568073, 42.067439], [5.707496, 2.720055, 25.862538], [5.691825, 2.710109, 33.972374], [5.695446, 2.707039, 42.069088], [2.89172, 0.081677, 21.907089], [2.830875, 0.152878, 29.922264], [2.830325, 0.151391, 38.017143], [2.869499, 0.069848, 46.137764], [0.032773, 3.012308, 29.920004], [0.031175, 3.012891, 38.017143], [-0.013636, 2.925639, 46.140113]]}}, "run_times": ["r²SCAN relaxation of a strained layer in the DFT code, 4 runs (20 atoms): 24 to 42 s each on 16 vCPUs (AMD EPYC, Intel Xeon).", "r²SCAN bands and permittivity of a strained layer in the DFT code, 2 runs (20 atoms): 44 to 63 s each on 16 vCPUs (AMD EPYC).", "r²SCAN, HSE06, dielectric-dependent hybrid and spin–orbit levels of a strained layer in the DFT code, 2 runs (20 atoms): 90 to 184 s each on 16 vCPUs (AMD EPYC, Intel Xeon).", "r²SCAN relaxation of the superlattice (120 atoms): 229 s on 16 vCPUs (AMD EPYC)."]}